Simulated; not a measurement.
{"formula": "Pd3ZnAl2", "space_group": "P4/mmm", "property": "optical response and colour of a metal", "method": {"name": "r²SCAN", "program": "dft", "known_error": "In our tests on 21 metals, its reflectance near 633 nm missed the measured one by 4 percentage points in the median, but by 19 to 28 in copper, TiN and AuAl₂, and in an earlier test by 38 in VN."}, "notes": ["The spectrum is that of independent particles, without local fields or spin–orbit coupling. The free electrons' damping isn't calculated, but taken as 0.1 eV. The transitions between bands are smeared by 0.1 eV, and their lifetimes, which would smooth peaks and dips, are left out.", "A reflectance is a flat surface's at normal incidence, and the colour is that of its mirror reflection in daylight. They and ε are means over polarisations. The film is free-standing and has that mean ε, and the sunlight is AM1.5G. The sphere is far smaller than the wavelength, and a value for a range is a mean over photon energy. The dip is the lowest clear local minimum from 390 to 750 nm, and its place is only rough.", "The lowest plasmon is taken as the first energy at which ε₁ rises through zero with an ε₂ under 2, or under 5 if that zero is sharp. The strongest peak of energy loss can lie far higher. Over 8 eV ε₁ often grazes zero, so the plasmon can be many eV wide, and another zero could have counted. Its energy hasn't been tested against measurement."], "structure": {"cell": {"a": 3.031, "c": 9.216}, "sites": [["Pd", "1a", 0, 0, 0], ["Pd", "2g", 0, 0, 0.3276], ["Zn", "1d", 0.5, 0.5, 0.5], ["Al", "2h", 0.5, 0.5, 0.1684]], "relaxed_in": "r²SCAN", "starting_structure": "a calculated one from the Alexandria database"}, "values": {"unscreened_plasma_energy_of_free_electrons_eV": 7.57, "polarisation_of_plasmon_and_onset": "none, as they are those of the mean ε", "lowest_plasmon_eV": 16.78, "interband_onset_eV": null, "reflectance_percent": {"450 nm": 28, "550 nm": 61, "633 nm": 83, "650 nm": 85}, "permittivity_at_633_nm": {"ε1": -9.3, "ε2": 3.1}, "dip_in_reflectance": {"wavelength_nm": 420, "reflectance_percent": 23}, "interband_ε2": {"0.5 eV": 74, "0.75 eV": 21, "1 eV": 9.0, "1.25 eV": 4.3, "1.5 eV": 2.6, "2 eV": 2.4, "3 eV": 4.4, "5 eV": 5.6}, "plasmonic_quality_−ε1/ε2_at_633_nm": 3.0, "colour_CIELAB": {"L*": 83, "a*": 5, "b*": 36, "C*": 37}, "sunlight_absorbed_by_an_opaque_piece_percent": 24, "daylight_through_a_10_nm_film_percent": 63, "width_of_hyperbolic_range_eV": 0.0, "absorption_of_a_small_sphere_in_water_um2_per_um3": {"400 to 700 nm": 39, "700 to 1350 nm": 1.4}, "mean_interband_ε2_from_800_to_2500_nm": 15}, "ground_state": {"method": "r²SCAN", "program": "dft", "energy_above_hull_meV_per_atom": 15, "magnetic_order": "none"}, "notes_on_the_results": {"notes": ["The mean ε₁ first rises through zero at 2.75 eV, but with an ε₂ of 4.1 that is too damped to count as a plasmon. With such a loss a zero counts only if its width is under a fifth of its energy, and this one's width is 1.01 eV. The lowest zero that is sharp, or has little loss, is the plasmon at 16.78 eV.", "Up to 8 eV, the mean ε₂ of the transitions between bands has a local peak of 8.8 at 3.8 eV. It is already over 1 at 0.3 eV, the lowest energy that is looked at, so no onset is given. A clear window, in which it stays under 1 just above the plasmon, is looked for only where the plasmon lies under 5 eV.", "At 633 nm, depending on the polarisation, it reflects 81% across c and 86% along c, a contrast of 5 points.", "Between 0.5 and 5 eV, a small sphere of it in water absorbs with its most prominent peak at 2.37 eV, where its cross-section for each volume is 65 μm² per μm³ and ε is −3.8 + 3.5i for the polarisation that absorbs most. The sphere's plasmon needs ε₁ near −3.5 and a small ε₂.", "From 5.83 eV to 6.20 eV, ε₁ is negative for one polarisation and positive for another, and that is the widest of several such stretches. But to count as hyperbolic it has to be larger in size than ε₂ in both, and no such range is 0.05 eV wide. Within that stretch it comes nearest at 5.96 eV, where ε is 0.24 + 5.6i across c and −0.08 + 5.3i along c."]}, "run_times": {"this_property": ["r²SCAN single point with independent-particle optics (6 atoms, 726 k-points, 363-point k-mesh for the optics, 80 bands, k·p interpolation between the k-points): 61 s on 4 vCPUs (AMD EPYC)."]}}